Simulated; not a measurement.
{"material": "amorphous Ti₆₇W₂₄Si₉ oxide", "nominal_atomic_percent": {"O": 69.14, "Si": 2.78, "Ti": 20.68, "W": 7.41}, "how_its_cells_were_made": "The learned potential PET-MAD-S 1.6 cooled 6 melts of about 99 atoms (starting temperature 2700 to 3100 K) at 60 to 68 K/ps, with its pressure corrected to DFT's, to 45% of their starting temperature, and then to 300 K in a few ps. VASP, in r²SCAN+rVV10 without spin, then relaxed each glass's atoms and volume at 0 K. Springs kept the hot anions from pairing. So fast a quench leaves more disorder than a real glass has, and the composition may really crystallise or unmix.", "cell": "Number 2 of 6. One cell's values scatter about the glass's.", "atoms_in_the_cell": {"O": 70, "Si": 2, "Ti": 21, "W": 8}, "structure": {"method": "A learned potential's quench, last relaxed in r²SCAN+rVV10 by our DFT code.", "cubic_cell_side_angstrom": 11.2, "positions_angstrom": {"O": [[1.23, 0.09, 3.87], [2.64, 10.26, 7.87], [6.19, 2.5, 1.64], [1.92, 5.15, 6.09], [5.91, 10.33, 5.94], [0.57, 8.81, 8.37], [1.25, 3.69, 2.85], [8.63, 7.28, 10.57], [2.09, 5.91, 1.37], [4.69, 0.56, 7.95], [11.1, 8.38, 5.74], [3.79, 0.77, 5.21], [1.41, 3.69, 0.02], [3.33, 3.69, 7.8], [9.1, 7.67, 1.73], [4.22, 7.34, 1.7], [3.17, 8.76, 10.55], [3.34, 9.52, 2.94], [2.49, 1.35, 11.16], [10.87, 5.54, 1.39], [0.92, 4.49, 8.48], [6.88, 8.74, 2.93], [2.74, 9.81, 5.41], [0.77, 1.55, 8.95], [8.57, 9.18, 6.57], [3.04, 1.32, 2.59], [8.56, 5.63, 8.45], [0.95, 10.36, 10.46], [6.09, 5.14, 8.84], [5.25, 0.33, 3.1], [5.59, 9.93, 0.72], [8.28, 5.4, 2.18], [10.17, 10.38, 1.44], [3.81, 5.0, 10.66], [0.11, 8.04, 0.1], [7.4, 1.5, 9.95], [9.99, 1.03, 10.76], [10.06, 1.36, 3.16], [3.72, 3.45, 1.71], [9.94, 1.58, 5.71], [9.66, 10.12, 4.41], [7.88, 0.21, 1.72], [8.77, 2.7, 1.29], [4.39, 7.37, 4.8], [9.75, 0.44, 8.15], [9.83, 3.27, 7.89], [3.77, 6.26, 8.32], [6.77, 2.4, 7.31], [10.7, 6.04, 6.98], [5.76, 5.09, 1.55], [4.72, 8.71, 7.25], [7.06, 10.83, 8.4], [3.71, 5.51, 3.35], [8.92, 7.57, 4.52], [6.65, 6.05, 4.06], [2.16, 7.69, 6.57], [0.41, 10.96, 6.35], [0.37, 1.52, 1.22], [5.3, 3.48, 4.13], [4.91, 5.41, 6.23], [1.67, 7.06, 3.8], [10.98, 5.6, 4.32], [5.79, 7.27, 10.61], [6.96, 7.85, 8.23], [1.67, 6.63, 9.85], [7.86, 4.84, 10.97], [1.13, 2.64, 6.61], [10.42, 5.32, 10.21], [5.06, 2.85, 9.46], [8.9, 9.8, 10.31]], "Si": [[1.82, 3.96, 7.22], [9.56, 8.81, 5.35]], "Ti": [[0.7, 6.47, 5.58], [7.21, 6.66, 9.49], [9.77, 8.94, 0.46], [7.91, 7.25, 3.1], [1.01, 5.44, 11.06], [7.33, 4.06, 1.29], [1.42, 8.4, 10.05], [10.82, 1.74, 7.29], [3.32, 7.64, 3.35], [4.69, 8.39, 0.22], [9.2, 6.0, 0.54], [10.66, 0.39, 4.63], [6.9, 9.43, 7.24], [4.02, 5.27, 1.35], [6.42, 10.4, 2.22], [8.66, 0.16, 9.47], [4.24, 10.63, 6.57], [0.82, 5.44, 2.82], [3.94, 7.22, 6.73], [4.89, 2.22, 2.72], [1.92, 2.67, 1.48]], "W": [[0.86, 0.9, 10.59], [10.2, 4.97, 8.35], [6.09, 1.58, 8.63], [5.14, 5.26, 4.49], [4.39, 4.68, 9.01], [1.38, 9.5, 6.89], [3.0, 11.11, 3.82], [9.53, 1.07, 1.47]]}}, "density": {"method": "The volume that VASP's r²SCAN+rVV10 gave after the learned potential's quench.", "known_error": "It was 4% from the measured density (root mean square) in 45 oxide glasses and dense films.", "g_per_cm3": 4.32}, "thermal_conductivity": {"method": "Calculated by the harmonic theory of Allen and Feldman, in r²SCAN+rVV10 without spin, by our plane-wave PAW DFT code. That relaxed the cell's atoms again at its volume, to 0.003 eV/Å, and found its force constants by perturbation theory, at 500 eV and Γ. They were interpolated to 4×4×4 wavevectors, with the long-ranged forces of the Born charges. A mode's diffusivity sums its couplings to the others by the heat flux, and we gave that sum's delta function a Gaussian's standard deviation of 1.2 meV, which is four spacings of the lower half of the modes. The modes have Bose–Einstein statistics, and the structure is frozen at every temperature. Anharmonicity, the long free paths of sound waves, any electrons' heat and a film's interfaces are left out.", "known_error": "It usually reads low, and it failed its check on films. For about 55 bulk oxide glasses at room temperature, it gave a median 0.8 of the measured value, and 0.65 to 1.1 for eight in ten. About a quarter of those were measured as diffusivities, which we multiplied by our own heat capacities. For 19 oxide and nitride films the median was 0.8 too, but that range was 0.5 to 1.6, and it predicted the changes between one laboratory's films no better than assuming none. In–Zn and In–Ga–Zn oxides read 0.45 to 0.75, and no oxide of Hf or Zr could be checked. Other temperatures are nearly unchecked, and the cold values can be much lower still, as Si₃N₄'s was at 100 K.", "at_300_k_w_per_m_k": 0.764, "along_x_y_and_z_at_300_k_w_per_m_k": [0.812, 0.797, 0.681], "by_temperature_w_per_m_k": {"100 K": 0.375, "150 K": 0.521, "200 K": 0.627, "250 K": 0.705, "300 K": 0.764, "400 K": 0.842, "500 K": 0.89, "600 K": 0.919}}, "dielectric_response": {"method": "Perturbation theory in r²SCAN+rVV10 by our DFT code, on a shifted 2×2×2 mesh, with the ions' part from the harmonic modes at Γ. One soft mode can dominate that part in a cell.", "known_error": "These weren't themselves checked against measurements. In 356 oxide cells both constants were a median 2% above those of a method in VASP, whose static constant erred by about 25% against measured oxides. That one was 1.6 to 1.8 times too high for five of nine films with much La or Zr, and only 0.4 to 0.6 of the four highest measured constants, those of Nb₂O₅, SrTa₂O₆, LaLuO₃ and a bismuth borate.", "electronic_dielectric_constant": 4.35, "static_dielectric_constant": 17.3, "mean_born_charges_e": {"O": -2.38, "Si": 4.19, "Ti": 5.18, "W": 6.18}}, "run_times": ["r²SCAN+rVV10 relaxation, perturbation theory with a field and Allen–Feldman sums in our DFT code (101 atoms): 743 s on 16 vCPUs (AMD EPYC)."]}